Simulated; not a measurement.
{"formula": "LiAc2NpS5", "space_group": "Cmc2_1", "property": "Mössbauer parameters", "of": {"nucleus": "237Np"}, "method": {"name": "r²SCAN", "program": "dft", "known_error": "In our tests its isomer shifts missed 6 measured ones by 6 mm/s on average, of a range of 92."}, "notes": ["The parameters are for atoms at rest. They are calculated with harder PAW data than usual. Velocities are for the γ ray of 59.54 keV. The coupling is eQVzz, for the ground level's tabulated quadrupole moment Q of +3886 mb (Stone, IAEA, INDC(NDS)-0833, 2021).", "The isomer shift is against NpAl₂, from the density at the nucleus by a straight line that is fitted to the measured shifts of 6 sites. So few sites, of which only one is in a metal, make the known error itself unsure. The one of Np(VI) was missed by 16 mm/s when it was left out of the fit. We haven't compared this nucleus's calculated couplings with measured ones.", "Spin–orbit coupling is left out, which can move the gradients at and beside Np. In our tests it moved some heavy elements' by next to nothing, and Bi's in Bi₂Se₃ by over half.", "The gradients are those of the magnetic state, whose order, uneven filling of the orbitals or slight distortion can give a site a gradient or an asymmetry that the structure's symmetry forbids.", "The remaining notes are on the crystal's structure and ground state.", "A partly filled 5f shell has several states in r²SCAN, and a calculation can end in one that is up to 0.1 eV per atom above the lowest, with another gap and another ranking of the magnetic orders.", "The ground state's moments on neptunium are the spins alone, without the orbital moments that spin–orbit coupling brings. The real moments on neptunium, and their order, may be quite different, or they may vanish.", "r²SCAN puts the filled 5f levels of neptunium too high and the empty ones too low, so the real gap may be much wider than r²SCAN's.", "The ground state's band edges weren't searched for again with spin–orbit coupling, so its gap with that may be too wide. The ground state's two gaps alone don't show whether spin–orbit coupling has inverted the bands.", "r²SCAN can choose the wrong magnetic order, or give one to a crystal that really has none."], "values": {"sites": {"Np": {"isomer_shift_mm_per_s": 22, "quadrupole_coupling_mm_per_s": null}}}, "structure": {"cell": {"a": 4.18, "b": 17.143, "c": 12.34}, "sites": [["Li", "4a", 0, 0.0138, 0], ["Ac", "4a", 0, 0.3771, 0.1799], ["Ac", "4a", 0, 0.3889, 0.7959], ["Np", "4a", 0, 0.304, 0.4793], ["S", "4a", 0, -0.002, 0.6959], ["S", "4a", 0, 0.1381, 0.4804], ["S", "4a", 0, 0.1954, 0.1333], ["S", "4a", 0, 0.2087, 0.8244], ["S", "4a", 0, 0.4556, 0.4189]], "relaxed_in": "r²SCAN", "starting_structure": "a calculated one from the Alexandria database"}, "ground_state": {"method": "r²SCAN", "program": "dft", "energy_above_hull_meV_per_atom": 26, "magnetic_order": "antiferromagnetic", "kind_of_order_is_decided_in_this_method": false}, "notes_on_the_results": {"notes": ["At Np the calculation gives a quadrupole coupling eQVzz of +33.46 mm/s, from Vzz = +17.1 at 80° to its shortest bond (to S) and η = 0.23, with Vzz in 10²¹ V/m².", "No quadrupole coupling is given as a value, since the f shell may be partly filled, and this calculation can't be relied on for which of its orbitals are filled.", "No hyperfine field is given, since at Np it usually comes mostly from the 5f electrons' orbital moment, which needs spin–orbit coupling."]}, "run_times": {"this_property": ["r²SCAN single point with electric field gradients (36 atoms, 96 k-points, spin-polarised, 800 eV cutoff): 16 min on 32 vCPUs (Intel Xeon)."]}}